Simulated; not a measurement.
{"formula": "Ba5Au2O8", "space_group": "I4/mmm", "property": "dielectric response", "method": {"name": "r²SCAN perturbation theory, at 0 K", "program": "dft", "known_error": "In our tests against measurements, in r²SCAN, electronic permittivities under 5, in transition metals' compounds, were typically 10% off (4 crystals), and static ones under 20 were 4% off (85, mostly measured at room temperature)."}, "notes": ["The indices and the reflectance, at normal incidence, hold well below the gap and above the vibrations, and the polarisability is by Clausius and Mossotti's relation. A single permittivity is a mean over directions, and the single index and the reflectance follow from the mean electronic permittivity. The principal indices are listed lowest first, and the birefringence is their spread.", "Tensors have x along a and y in the plane of a and b, and a Born tensor is that of the atom at its site's listed position, with a row for each direction of the field. An element's sites are numbered in the structure's order.", "The listed frequencies are harmonic, at Γ and transverse, with each degenerate set given once. Stability away from Γ wasn't calculated.", "The values leave out spin–orbit coupling.", "The remaining notes are on the crystal's structure and ground state.", "In our tests on compounds of Rh, Ir, Pd, Pt or Au with oxygen or a halogen, the gap in r²SCAN was typically 30 to 50% narrower than HSE06's, which may itself be too wide."], "caution": "Some of these results are doubtful; see the notes after them.", "values": {"static_permittivity": 17.4, "electronic_permittivity": 4.53, "ionic_permittivity": 12.8, "refractive_index": 2.13, "principal_refractive_indices": [2.011, 2.184, 2.184], "birefringence": 0.173, "reflectance_below_the_gap": 0.13, "electronic_polarisability_Å3_per_formula_unit": 33.9, "static_permittivity_tensor": [[17.6, 0, 0], [0, 17.6, 0], [0, 0, 16.8]], "electronic_permittivity_tensor": [[4.77, 0, 0], [0, 4.77, 0], [0, 0, 4.05]], "born_charges_e": [{"site": "Ba1", "mean": 3.31, "tensor": [[3.63, 0, 0], [0, 3.63, 0], [0, 0, 2.67]]}, {"site": "Ba2", "mean": 2.8, "tensor": [[2.64, -1.01, 0], [-1.01, 2.64, 0], [0, 0, 3.1]]}, {"site": "Au", "mean": 1.4, "tensor": [[2.28, 0, 0], [0, 2.28, 0], [0, 0, -0.38]]}, {"site": "O", "mean": -2.16, "tensor": [[-1.84, 0, 0], [0, -2.85, -0.18], [0, -0.13, -1.79]]}], "infrared_active_frequencies_cm-1": [63, 68, 99, 124, 143, 268, 312, 325, 481, 507], "permittivity_that_each_adds": [0.88, 2.75, 2.02, 2.57, 1.37, 1.36, 0.3, 0.53, 1.05, 0.0], "other_optical_frequencies_cm-1": [61, 66, 73, 89, 100, 119, 119, 140, 216, 232, 243, 259, 312, 314, 315, 332, 424, 480, 486, 520, 558], "highest_polar_longitudinal_frequency_cm-1": 571}, "structure": {"cell": {"a": 8.662, "c": 7.01}, "sites": [["Ba", "2a", 0, 0, 0], ["Ba", "8h", 0.2775, 0.2775, 0], ["Au", "4d", 0, 0.5, 0.25], ["O", "16n", 0, 0.2647, 0.2352]], "relaxed_in": "r²SCAN", "starting_structure": "a calculated one, made by putting other elements into a structure from the Materials Project or the Crystallography Open Database and relaxing it with the learned potential PET-OMat"}, "ground_state": {"method": "r²SCAN", "program": "dft", "energy_above_hull_meV_per_atom": 0, "magnetic_order": "none"}, "notes_on_the_results": {"notes": ["The k-mesh may be coarse for the vibrations. It wasn't refined further, since a small error in their forces would change the static permittivity by under 4%.", "Of the 12.8 that the ions add to the mean permittivity, 2.75 comes from the vibration at 68 cm⁻¹ (kinetic energy 83% Ba and 14% Au), 2.57 from that at 124 cm⁻¹ (62% Ba and 31% Au) and 2.02 from that at 99 cm⁻¹ (51% Au and 47% Ba). The lowest vibration that adds 0.1 or more is at 63 cm⁻¹ (94% Ba), and adds 0.88. The polar vibrations' mean frequency, weighted by what each adds and taken over inverse squares, is 100 cm⁻¹.", "The lowest optical vibration's kinetic energy is 98% Ba, and the highest one's 100% O.", "The structure's symmetry forbids piezoelectricity."]}, "run_times": {"this_property": ["r²SCAN DFPT Γ-point phonons, permittivity and Born charges with their ground state (15 atoms, 4×4×4 k-mesh, further k-points of its own for the field's response): 43 s on 16 vCPUs (Intel Xeon)."]}}